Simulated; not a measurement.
{"formula": "Tl3YBi2Te6", "space_group": "C2/m", "property": "orbital make-up of the electronic states", "method": {"name": "r²SCAN+rVV10, with Löwdin's projections of the states", "program": "our DFT code", "known_error": "In our tests on 61 crystals, our DFT code and VASP agreed within 0.05 eV on a centre and 1 point on a share nine times in ten, but another choice of orbitals often changes a share by 10 to 60% of itself, and typically moves a centre by 0.1 eV, or by 0.3 for an early metal's d and 0.7 for a metal's p."}, "notes": ["Our DFT code projects the states on free atoms' orbitals, made orthogonal by Löwdin's method, and our own script averages over energy, so counts and shares are approximate.", "A shell's centre is the mean energy of the middle 80% of its filled states, over all its element's atoms, and its marks are the means around their 10% and 90% points. Its count includes its share of the bonds, so a formally empty shell has one too.", "Energies are from the valence-band top, and states are counted down to −17 eV. A shell may have gaps between its marks, so its centre is a mean and needn't be a level. Weight in a distant band can pull a mark far out, and the centre too.", "The shares of the highest filled and the lowest empty state are means over any states that are degenerate with them. Those within 0.3 eV can differ, since a flatter band nearby can outweigh that state.", "The rest of the states lies in shells that aren't named, such as most elements' outer s, or in no orbital, as between the atoms. Most metals' empty p shells aren't projected on, so their neighbours' counts and shares take in part of that weight.", "The d shell of Y is wide enough to take in part of the neighbours' states, so its weight in the filled states can be too high.", "These states are calculated without spin–orbit coupling, which would split Bi 6p, Te 5p and Tl 6p, and could mix or swap the make-up of the band edges.", "The remaining notes are on the crystal's structure and ground state.", "The ground state's two gaps alone don't show whether spin–orbit coupling has inverted the bands.", "Without spin–orbit coupling, the gap in r²SCAN+rVV10 of a compound of Pb, Bi or Po can be far wider than the real one, as it is in PbTe and Bi₂Te₃.", "With spin–orbit coupling a gap in r²SCAN+rVV10 is usually too narrow, unless the bands are inverted, so it needn't be nearer the real one than the gap without."], "values": {"filled_shells": {"Tl 6s": {"electrons_per_atom": 1.9, "centre_eV": -5.06, "lower_mark_eV": -6.2, "upper_mark_eV": -1.1}, "Tl 6p": {"electrons_per_atom": 1.1, "centre_eV": null, "lower_mark_eV": null, "upper_mark_eV": -1.4}, "Y 4d": {"electrons_per_atom": 1.8, "centre_eV": null, "lower_mark_eV": null, "upper_mark_eV": -1.0}, "Bi 6s": {"electrons_per_atom": 2.0, "centre_eV": -10.99, "lower_mark_eV": -12.9, "upper_mark_eV": -4.8}, "Bi 6p": {"electrons_per_atom": 2.5, "centre_eV": null, "lower_mark_eV": null, "upper_mark_eV": -2.1}, "Te 5s": {"electrons_per_atom": 1.8, "centre_eV": -10.84, "lower_mark_eV": -12.2, "upper_mark_eV": -8.3}, "Te 5p": {"electrons_per_atom": 4.4, "centre_eV": -2.29, "lower_mark_eV": -4.8, "upper_mark_eV": -1.0}}, "shares_within_0.3_eV_of_the_valence_band_top_percent": {"Te 5p": 61, "Tl 6s": 21, "Bi 6p": 7, "Y 4d": 3, "Te 5s": 3, "Tl 6p": 3, "the rest": 1}, "shares_within_0.3_eV_of_the_conduction_band_bottom_percent": {"Bi 6p": 37, "Tl 6p": 35, "Te 5p": 11, "Te 5s": 11, "Y 4d": 2, "Tl 6s": 1, "the rest": 4}, "shares_of_the_highest_filled_state_percent": {"Te 5p": 61, "Tl 6s": 19, "Bi 6p": 12, "Te 5s": 4, "Tl 6p": 2, "Y 4d": 1, "the rest": 1}, "shares_of_the_lowest_empty_state_percent": {"Tl 6p": 45, "Bi 6p": 29, "Te 5s": 15, "Te 5p": 7, "the rest": 4}}, "structure": {"cell": {"a": 7.784, "b": 13.483, "c": 8.335, "beta": 108.13}, "sites": [["Tl", "2a", 0, 0, 0], ["Tl", "4g", 0, 0.333, 0], ["Y", "2d", 0, 0.5, 0.5], ["Bi", "4h", 0, 0.1664, 0.5], ["Te", "4i", 0.2446, 0, 0.7204], ["Te", "8j", 0.2383, 0.3355, 0.7216]], "relaxed_in": "r²SCAN+rVV10", "starting_structure": "a calculated one from the Alexandria database"}, "ground_state": {"method": "r²SCAN+rVV10", "program": "our DFT code", "energy_above_hull_meV_per_atom": 6, "magnetic_order": "none"}, "notes_on_the_results": {"notes": ["Part of Tl 6p lies far down, among the s bands, which pull its lower mark down to −11.3 eV, and can pull its centre too, which comes out at −4.11 eV, so neither is given as a value.", "Part of Y 4d lies far down, among the s bands, which pull its lower mark down to −9.5 eV, and can pull its centre too, which comes out at −2.79 eV, so neither is given as a value.", "Part of Bi 6p lies far down, among the s bands, which pull its lower mark down to −9.1 eV, and can pull its centre too, which comes out at −3.79 eV, so neither is given as a value."]}, "run_times": {"this_property": ["Our DFT code, r²SCAN+rVV10 single point with density of states (12 atoms, 100 k-points, 567-point k-mesh for the density of states): 70 s on 16 vCPUs (Intel Xeon)."]}}